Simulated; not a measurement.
{"formula": "Pr(HCO2)3", "space_group": "R3m", "property": "band gap", "method": {"name": "HSE06, without phonons or spin–orbit coupling", "program": "our DFT code"}, "notes": ["Real 4f levels can lie within the gap, and absorb light below it.", "Coordinates of k are in the reciprocal axes of the conventional cell.", "The remaining notes are on the crystal's structure and ground state.", "Pr is calculated as trivalent, with its 4f electrons held in the core, so their moment and levels are left out. Its PAW file is pslibrary's, regenerated with an added f projector that was set by agreement with VASP.", "Pr's filled 4f level can really lie above the anions' bands, and narrow the gap greatly. Pr₂O₃'s measured optical gap is 3.9 eV (quoted by Boust et al., arXiv:2110.00400), while in our test HSE06 gave 5.3 with Pr's 4f shell frozen."], "values": {"band_gap_eV": 6.08, "gap_type": "direct", "valence_top_at": "zone-boundary point k = (0, 1, 0.5)", "conduction_bottom_at": "zone-boundary point k = (0, 1, 0.5)", "least_direct_gap_eV": 6.08}, "structure": {"cell": {"a": 10.645, "c": 4.115}, "sites": [["Pr", "3a", 0, 0, 0], ["H", "9b", 0.1613, 0.8387, 0.4599], ["C", "9b", 0.1803, 0.8197, 0.207], ["O", "9b", 0.1345, 0.8655, 0.9827], ["O", "9b", 0.2483, 0.7517, 0.1633]], "relaxed_in": "r²SCAN", "starting_structure": "a measured one from the Crystallography Open Database"}, "ground_state": {"method": "r²SCAN", "program": "our DFT code", "energy_above_hull_meV_per_atom": 120, "band_gap_eV": 4.77, "magnetic_order_without_4f_moments": "none"}, "notes_on_the_results": {"notes": ["The valence bands are as high at the zone-boundary point k = (0.5, 0, 0.5), to within 0.01 eV."], "on_the_method": {"known_error": "In our tests on 19 crystals other than halides to which it gave over 6 eV, HSE06 missed the measured gap, mostly an edge of absorption, by 0.65 eV on average, and was usually too narrow."}}, "run_times": {"this_property": ["Our DFT code, HSE06 single point with band energies (13 atoms, 45 k-points, bands at 4 k-points): 38 s on 16 vCPUs (AMD EPYC)."]}}